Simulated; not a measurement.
{"title": "On MgCl₂(10-14), one Mg atom takes 2 NMe₃", "sort": "ligand addition", "process": "A model of a step in thermal atomic layer etching. Materials and reagents are varied systematically, so this pair needn't be a known or workable etch.", "surface": "MgCl₂(10-14). The reacting atom is one of the top Mg atoms, chosen for its low coordination. It starts with 5 Cl as neighbours, of which no Cl is terminal.", "notation": "Each energy is that of its equation's right side less the left, so it's negative where energy is released. What isn't in square brackets is a gas. NMe₃ is trimethylamine.", "series": [{"series": "On chlorides, heavier halides and chlorinated surfaces, a metal atom takes 2 NMe₃", "what_changes": "the surface", "here": "MgCl₂(10-14)"}, {"series": "On the (10-14) face of a dichloride of the CdCl₂ type, a metal atom takes 2 NMe₃", "what_changes": "the compound", "here": "MgCl₂"}, {"series": "On MgCl₂(10-14), one Mg atom takes 2 of a neutral base", "what_changes": "the ligand", "here": "NMe₃"}, {"series": "On MgCl₂(10-14), one Mg atom takes one NMe₃ after another", "what_changes": "their number", "here": 2}], "method": {"slab": "The slab was cut from the crystal, at r²SCAN+rVV10's lattice, as a stoichiometric and nonpolar one whose ending the learned potential PET-MAD chose. Both its sides were relaxed in r²SCAN+rVV10 before its lowest atoms were held. For this record DFT relaxed all but the 18 held atoms of the slab's 72 (Mg₂₄Cl₄₈), in a periodic cell of 13.03 by 13.03 Å at 113° (1.56 nm²) that is 27.5 Å high.", "dft": "Plane-wave PAW DFT in our DFT code, with a cutoff of 570 eV (around which the plane waves fade out), the Γ point alone, Gaussian smearing of 0.02 eV and a dipole correction. Each gas is one molecule in a box, at the same cutoff. Structures were converged on r²SCAN+rVV10's own forces, to 0.03 eV/Å unless a doubt says otherwise, by our optimiser, in which a learned potential only chooses the next point. Each energy is then a single point with a search for lower electronic states, magnetic ones included. The values in HSE06-D3(BJ), rev-vdW-DF2, RPBE and ωB97M-V are such single points on r²SCAN+rVV10's structures, and not those methods' own minima or saddles. RPBE has no dispersion term, so can put a state that dispersion binds, as it does a large adsorbed molecule, far too high.", "search": "Each changed surface was searched with the potential PET-MAD-S 1.6, learned from r²SCAN without spin, with D3(BJ) added, in 144 to 624 relaxations from random starts, short hot dynamics, ligands placed anew and hops of anions. Only forms in which every ligand is whole and bonded to the reacting atom, and no other metal atom has moved by over 1.6 Å, were counted. Those counts include a deeper search, from new starts and with more moves of anions, for the surface with 2 NMe₃ on its Mg atom and the surface without its Mg atom and 2 Cl. The vacancy was also searched without the limit on moves, which gained 0.1 eV at most. Molecules' shapes and spins were searched with the learned potential OrbMol-v2. DFT relaxed the lowest one or few of each, and its own lowest is given. A lower form may exist.", "crystal": "The bulk crystal is MgCl₂ in the space group R-3m, relaxed in r²SCAN+rVV10, with a 7×7×7 mesh of k-points."}, "known_errors": ["This sort of step hasn't been checked against measurements on surfaces.", "A search with twice the effort and another seed led DFT to a form of one of the changed surfaces over 0.1 eV lower in 11 of 46 repeated cases (by up to 1.33 eV). Those repeats were made without any deeper search. On halides, slabs with 1.5 to 2.1 times the atoms changed 12 cases' energies by 0.076 eV on average (2.1% of their mean size), and by at most 0.22. VASP, on the same structures and where it found the same total moments, changed 26 cases' energies by 0.035 eV on average (1.3% of their mean size), and by at most 0.18. A finer k-mesh changed 24 cases' energies by 0.007 eV on average (0.2% of their mean size), and by at most 0.08.", "With two or more ligands on the atom, one search alone can miss a far lower form. ", "Molecules and crystals passed our check of the changes between like cases, against measured or tabulated enthalpies, which include the vibrations that these energies lack. r²SCAN+rVV10's mean errors, with their shares of the enthalpies' mean size, were 0.17 eV (5%) for 19 sublimations of halides, 0.10 eV (9%) for 13 gaseous dimers and adducts, 0.31 eV (33%) for 9 gas reactions that each exchange two to four F for Cl (half of it from InF₃ alone) and 0.33 eV (35%) for 4 reactions that form gaseous acetylacetonates. In the first two groups its values mostly lie above the enthalpies. On r²SCAN+rVV10's structures the four shares were 4, 8, 50 and 52% in HSE06-D3(BJ); 11, 10, 39 and 46% in rev-vdW-DF2; 43, 42, 41 and 53% in RPBE; 4, 5, 35 and 24% in ωB97M-V.", "Energies are electronic ones, extrapolated to no smearing, with no zero-point, thermal or entropy terms and no spin–orbit coupling. They hold for this slab and coverage, and the slab's size wasn't varied for this case.", "These are differences between minima. No barrier was calculated, nor any decomposition of the ligands, and each gas is the one written molecule, though some would condense or form larger ones."], "values": [{"quantity": "energy to take up the last ligand", "definition": "[the surface with 1 NMe₃ on its Mg atom] + NMe₃ → [the surface with 2 NMe₃ on its Mg atom]", "eV": {"r²SCAN+rVV10": -0.21, "HSE06-D3(BJ)": -0.2, "rev-vdW-DF2": -0.16, "RPBE": 0.69, "ωB97M-V": -0.3}, "agreement": "The 4 methods with dispersion agree on the sign, and span 0.14 eV, or 67% of r²SCAN+rVV10's value. RPBE, without dispersion, has the opposite sign to r²SCAN+rVV10."}, {"quantity": "energy for the atom to leave with its ligands", "definition": "[the surface with 2 NMe₃ on its Mg atom] → [the surface without its Mg atom and 2 Cl] + MgCl₂(NMe₃)₂", "eV": {"r²SCAN+rVV10": 2.04, "HSE06-D3(BJ)": 2.18, "rev-vdW-DF2": 1.85, "RPBE": 0.0, "ωB97M-V": 2.22}, "agreement": "The 4 methods with dispersion agree on the sign, and span 0.37 eV, or 18% of r²SCAN+rVV10's value."}, {"quantity": "energy for the atom to leave as its plain halide", "definition": "[the starting surface] → [the surface without its Mg atom and 2 Cl] + MgCl₂", "eV": {"r²SCAN+rVV10": 3.39, "HSE06-D3(BJ)": 3.48, "rev-vdW-DF2": 3.07, "RPBE": 1.98, "ωB97M-V": 3.39}, "agreement": "The 4 methods with dispersion agree on the sign, and span 0.41 eV, or 12% of r²SCAN+rVV10's value. RPBE, without dispersion, has the same sign as r²SCAN+rVV10."}, {"quantity": "energy of the whole removal from this site", "definition": "[the starting surface] + 2 NMe₃ → [the surface without its Mg atom and 2 Cl] + MgCl₂(NMe₃)₂", "eV": {"r²SCAN+rVV10": 0.7, "HSE06-D3(BJ)": 0.86, "rev-vdW-DF2": 0.65, "RPBE": 0.34, "ωB97M-V": 0.72}, "agreement": "The 4 methods with dispersion agree on the sign, and span 0.21 eV, or 30% of r²SCAN+rVV10's value. RPBE, without dispersion, has the same sign as r²SCAN+rVV10."}, {"quantity": "energy of the whole removal from the bulk crystal", "definition": "[one Mg atom's share of the bulk crystal] + 2 NMe₃ → MgCl₂(NMe₃)₂", "eV": {"r²SCAN+rVV10": 0.02, "HSE06-D3(BJ)": 0.16, "rev-vdW-DF2": 0.0, "RPBE": -0.11, "ωB97M-V": 0.03}, "agreement": "The 4 methods with dispersion span 0.16 eV."}], "notes": ["In the search for the surface with 2 NMe₃ on its Mg atom, the learned potential met a form 0.68 eV below its own lowest, in which a ligand was no longer bonded to the reacting atom, and which DFT didn't calculate. That form was passed over, so the state may be metastable.", "With 2 NMe₃, 1 of the surface's own Cl has gone to a new site, and that state's energy includes this, on which the methods can differ much."], "states": {"about": "All of these are r²SCAN+rVV10's, unless a key names another method. An atom's number is its place in the cell, and a bonded neighbour is any atom within about 1.3 times the sum of the covalent radii. A slab's gap and edges are those of the whole thin slab at its k-points, surface states and underside included, so they aren't the material's own. Where a molecule has no bound empty level, its LUMO is a state of its box. The dipole is the whole cell's, and is positive where its positive end is on top. Numbers differ from state to state. Positions are those of the reacting atom, its ligands and their bonded neighbours, or of the atoms around a vacancy, with the vacuum along +z.", "each": [{"state": "the starting surface", "formula": "Mg₂₄Cl₄₈", "bonded_neighbours_Å": {"Mg24": "Cl66 2.39, Cl61 2.39, Cl48 2.44, Cl58 2.56, Cl59 2.56"}, "bonds_that_tie_it_to_the_surface_Å": {"Mg24": [2.39, 2.39, 2.44, 2.56, 2.56]}, "bader_charges_e": {"Mg24": 1.74}, "gap_eV": {"r²SCAN+rVV10": 6.11, "HSE06-D3(BJ)": 6.69}, "band_edges_from_the_vacuum_eV": {"r²SCAN+rVV10": {"highest_filled": -7.84, "lowest_empty": -1.73}, "HSE06-D3(BJ)": {"highest_filled": -8.43, "lowest_empty": -1.74}}, "dipole_e_Å": 0.01, "positions_Å": "Mg24 9.83 1.74 13.87; Cl48 9.98 1.96 11.45; Cl58 9.31 4.24 13.98; Cl59 12.34 2.24 13.98; Cl61 10.53 -0.49 14.39; Cl66 7.51 1.51 14.39"}, {"state": "the surface with 1 NMe₃ on its Mg atom", "formula": "Mg₂₄C₃H₉NCl₄₈", "bonded_neighbours_Å": {"Mg24": "N73 2.27, Cl61 2.45, Cl66 2.45, Cl59 2.59, Cl58 2.59, Cl48 2.67"}, "bonds_that_tie_it_to_the_surface_Å": {"Mg24": [2.45, 2.45, 2.59, 2.59, 2.67]}, "ligands'_bonds_to_metal_atoms_Å": ["NMe₃: N73–Mg24 2.27"], "rise_from_its_starting_place_Å": 0.48, "bader_charges_e": {"Mg24": 1.74, "N73": -1.12, "sum over the ligands": 0.01}, "gap_eV": {"r²SCAN+rVV10": 5.97, "HSE06-D3(BJ)": 6.66}, "dipole_e_Å": 0.61}, {"state": "the surface with 2 NMe₃ on its Mg atom", "formula": "Mg₂₄C₆H₁₈N₂Cl₄₈", "other_starts_relaxed_by_dft_lie_higher_by_eV": [0.01], "bonded_neighbours_Å": {"Mg24": "N86 2.18, N73 2.20, Cl59 2.46, Cl58 2.57, Cl61 2.61"}, "bonds_that_tie_it_to_the_surface_Å": {"Mg24": [2.46, 2.57, 2.61]}, "ligands'_bonds_to_metal_atoms_Å": ["NMe₃: N73–Mg24 2.20", "NMe₃: N86–Mg24 2.18"], "rise_from_its_starting_place_Å": 1.52, "bader_charges_e": {"Mg24": 1.73, "N73": -1.14, "N86": -1.15, "sum over the ligands": -0.02}, "gap_eV": {"r²SCAN+rVV10": 5.3, "HSE06-D3(BJ)": 5.93}, "band_edges_from_the_vacuum_eV": {"r²SCAN+rVV10": {"highest_filled": -6.62, "lowest_empty": -1.32}, "HSE06-D3(BJ)": {"highest_filled": -7.23, "lowest_empty": -1.3}}, "dipole_e_Å": 0.38, "positions_Å": "Mg24 10.55 2.31 15.39; Cl58 9.43 4.20 14.06; Cl59 12.53 2.49 13.94; Cl61 12.06 0.41 16.35; N73 9.06 0.74 14.98; C74 9.68 -0.36 14.21; C75 7.86 1.17 14.23; C76 8.59 0.19 16.28; H77 10.07 0.03 13.26; H78 8.93 -1.12 13.99; H79 10.47 -0.82 14.79; H80 7.29 1.85 14.85; H81 8.15 1.62 13.28; H82 7.22 0.30 14.02; H83 7.89 -0.64 16.09; H84 8.08 0.97 16.84; H85 9.44 -0.19 16.84; N86 11.03 3.55 17.13; C87 12.50 3.64 17.30; C88 10.45 2.90 18.32; C89 10.52 4.94 17.05; H90 12.93 2.64 17.40; H91 12.73 4.22 18.20; H92 12.94 4.13 16.43; H93 9.36 2.89 18.23; H94 10.83 1.88 18.40; H95 10.72 3.46 19.22; H96 10.80 5.48 17.97; H97 9.44 4.93 16.96; H98 10.96 5.45 16.20"}, {"state": "NMe₃", "formula": "C₃H₉N", "bader_charges_e": {"N1": -1.03}}, {"state": "the surface without its Mg atom and 2 Cl", "formula": "Mg₂₃Cl₄₆", "bonded_neighbours_Å": {"Cl46": "Mg20 2.39, Mg17 2.39", "Cl63": "Mg23 2.30, Mg17 2.50", "Cl57": "Mg15 2.29, Mg20 2.50", "Mg17": "Cl46 2.39, Cl63 2.50, Cl49 2.51, Cl56 2.58, Cl44 2.59, Cl32 2.61", "Mg23": "Cl63 2.30, Cl62 2.34, Cl56 2.39, Cl54 2.40", "Mg15": "Cl57 2.29, Cl59 2.34, Cl47 2.39, Cl58 2.40", "Cl56": "Mg23 2.39, Mg14 2.50, Mg17 2.58", "Mg14": "Cl44 2.46, Cl31 2.47, Cl40 2.47, Cl56 2.50, Cl41 2.53, Cl54 2.54"}, "gap_eV": {"r²SCAN+rVV10": 5.61, "HSE06-D3(BJ)": 6.21}, "dipole_e_Å": 0.23, "positions_Å": "Mg14 6.40 6.47 11.41; Mg15 13.34 -0.01 13.90; Mg17 9.42 4.27 11.63; Mg23 6.79 4.21 13.86; Cl46 9.98 1.95 11.47; Cl56 6.86 4.01 11.48; Cl57 12.39 2.07 14.11; Cl63 9.07 4.16 14.10"}, {"state": "MgCl₂(NMe₃)₂", "formula": "MgC₆H₁₈N₂Cl₂", "bonded_neighbours_Å": {"Mg1": "N17 2.17, N4 2.17, Cl2 2.27, Cl3 2.27"}, "bader_charges_e": {"Mg1": 1.71, "Cl2": -0.86, "Cl3": -0.86, "N4": -1.14, "N17": -1.14}, "homo_lumo_gap_eV": {"r²SCAN+rVV10": 5.93, "HSE06-D3(BJ)": 6.29}, "positions_Å": "Mg1 8.76 9.47 8.89; Cl2 7.41 8.55 7.32; Cl3 9.04 11.58 9.67; N4 10.74 8.96 8.16; C5 10.85 9.82 6.96; C6 10.87 7.55 7.76; C7 11.81 9.32 9.11; H8 11.82 9.68 6.48; H9 10.05 9.56 6.27; H10 10.75 10.86 7.26; H11 11.82 7.38 7.25; H12 10.82 6.91 8.64; H13 10.04 7.30 7.09; H14 12.80 9.19 8.64; H15 11.76 8.67 9.98; H16 11.68 10.35 9.42; N17 8.21 8.37 10.68; C18 6.86 8.90 10.95; C19 9.08 8.67 11.83; C20 8.13 6.92 10.47; H21 6.91 9.98 11.10; H22 6.44 8.43 11.85; H23 6.21 8.69 10.10; H24 8.68 8.22 12.75; H25 10.07 8.26 11.65; H26 9.16 9.75 11.95; H27 7.51 6.72 9.60; H28 9.13 6.52 10.30; H29 7.70 6.42 11.35"}, {"state": "MgCl₂", "formula": "MgCl₂", "bonded_neighbours_Å": {"Mg1": "Cl3 2.17, Cl2 2.17"}, "bader_charges_e": {"Mg1": 1.7, "Cl3": -0.85}}]}, "run_times": ["r²SCAN+rVV10 relaxation in our DFT code, with the learned potential PET-MAD choosing the steps, 6 runs (69 to 98 atoms): 32 to 131 s each on 16 vCPUs (AMD EPYC, Intel Xeon).", "r²SCAN+rVV10 single point in our DFT code, with a search for lower electronic states, 6 runs (69 to 98 atoms): 41 to 152 s each on 16 vCPUs (AMD EPYC, Intel Xeon).", "search for low forms with the learned potential PET-MAD and D3(BJ), 7 runs (69 to 98 atoms): 591 to 2,300 s each on 16 vCPUs (AMD EPYC, Intel Xeon).", "search for low forms with the learned potential PET-MAD and D3(BJ) (72 atoms): 711 s on 32 vCPUs (AMD EPYC).", "rev-vdW-DF2 single point in our DFT code, with a search for lower electronic states, 5 runs (69 to 98 atoms): 30 to 112 s each on 16 vCPUs (AMD EPYC, Intel Xeon).", "RPBE single point in our DFT code, with a search for lower electronic states, 5 runs (69 to 98 atoms): 20 to 67 s each on 16 vCPUs (AMD EPYC, Intel Xeon).", "HSE06-D3(BJ) single point in our DFT code, with a search for lower electronic states, 3 runs (69 to 72 atoms): 12 to 16 s each on one H200.", "ωB97M-V single point in our DFT code, with a search for lower electronic states, 3 runs (69 to 72 atoms): 26 to 29 s each on one H200.", "HSE06-D3(BJ) single point in our DFT code, with a search for lower electronic states (85 atoms): 203 s on 16 vCPUs (AMD EPYC).", "ωB97M-V single point in our DFT code, with a search for lower electronic states (85 atoms): 1,493 s on 16 vCPUs (Intel Xeon).", "HSE06-D3(BJ) single point in our DFT code, with a search for lower electronic states (98 atoms): 15 s on one H100.", "ωB97M-V single point in our DFT code, with a search for lower electronic states (98 atoms): 33 s on one H100.", "search for a molecule's low forms with the learned potential OrbMol-v2, 3 runs (3 to 29 atoms): 8 to 69 s each on 8 vCPUs (AMD EPYC, Intel Xeon).", "r²SCAN+rVV10 relaxation of a molecule in our DFT code, with the learned potential OrbMol-v2 choosing the steps, 3 runs (3 to 29 atoms): 14 to 33 s each on 16 vCPUs (AMD EPYC).", "r²SCAN+rVV10 single point of a molecule in our DFT code, with a search for lower electronic states, 2 runs (3 to 13 atoms): 36 to 40 s each on 8 vCPUs (AMD EPYC).", "rev-vdW-DF2 single point of a molecule in our DFT code, with a search for lower electronic states, 2 runs (3 to 13 atoms): 22 to 24 s each on 8 vCPUs (AMD EPYC).", "RPBE single point of a molecule in our DFT code, with a search for lower electronic states, 2 runs (3 to 13 atoms): 11 to 12 s each on 8 vCPUs (AMD EPYC).", "HSE06-D3(BJ) single point of a molecule in our DFT code, with a search for lower electronic states, 2 runs (3 to 13 atoms): 25 to 30 s each on 8 vCPUs (AMD EPYC).", "ωB97M-V single point of a molecule in our DFT code, with a search for lower electronic states, 2 runs (3 to 13 atoms): 52 to 89 s each on 8 vCPUs (AMD EPYC).", "r²SCAN+rVV10 single point of a molecule in our DFT code, with a search for lower electronic states (29 atoms): 72 s on 16 vCPUs (AMD EPYC).", "rev-vdW-DF2 single point of a molecule in our DFT code, with a search for lower electronic states (29 atoms): 28 s on 16 vCPUs (AMD EPYC).", "RPBE single point of a molecule in our DFT code, with a search for lower electronic states (29 atoms): 60 s on 16 vCPUs (Intel Xeon).", "HSE06-D3(BJ) single point of a molecule in our DFT code, with a search for lower electronic states (29 atoms): 224 s on 16 vCPUs (Intel Xeon).", "ωB97M-V single point of a molecule in our DFT code, with a search for lower electronic states (29 atoms): 245 s on 16 vCPUs (Intel Xeon).", "r²SCAN+rVV10 single point of the bulk crystal in our DFT code, with a search for lower electronic states (3 atoms): 4 s on 16 vCPUs (AMD EPYC).", "rev-vdW-DF2 single point of the bulk crystal in our DFT code, with a search for lower electronic states (3 atoms): 4 s on 16 vCPUs (AMD EPYC).", "RPBE single point of the bulk crystal in our DFT code, with a search for lower electronic states (3 atoms): 4 s on 16 vCPUs (AMD EPYC).", "HSE06-D3(BJ) single point of the bulk crystal in our DFT code, with a search for lower electronic states (3 atoms): 69 s on 16 vCPUs (AMD EPYC).", "ωB97M-V single point of the bulk crystal in our DFT code, with a search for lower electronic states (3 atoms): 16 s on one H200."]}